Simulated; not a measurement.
{"formula": "Na14Mg2Te9", "space_group": "P-3", "property": "point defect", "of": {"defect": "Co on Mg's site"}, "method": {"name": "HSE06 supercell at one k-point, with the atoms held where r²SCAN+rVV10 left them after a search in PBEsol, and corrected for its size", "program": "VASP 6.6.1, with our DFT code for the band gap and the permittivities, and pydefect 0.10.1 for the correction", "known_error": "Twelve levels of V to Ni in five semiconductors, none an oxide or halide, lay 0.2 eV too near the valence band on average and up to 0.75."}, "notes": ["Charges from +3 to −1 were calculated, in a supercell of 75 atoms whose images lie 15.1 Å apart. There, at one mean-value k-point, away from Γ, VASP relaxed 24 defect structures with PBEsol, and then, with r²SCAN+rVV10, the best at each charge that the defect held. A relaxation stops, often at its first step in the second functional, once it is predicted to gain under 4 meV more in the first or 8 meV in the second, and that gain is counted. One that runs out of steps may have up to 50 meV left. The size correction (after Kumagai and Oba) uses a static permittivity of 6.5 to 6.7 by axis.", "Where Co has a partly filled d or f shell, its levels are less sure, since its structures and spins come from semilocal functionals, and a hybrid too can misplace such a shell.", "Only the nearest neighbours are listed, so longer bonds may be left out.", "The remaining notes are on the crystal's structure and ground state.", "The gap in r²SCAN+rVV10 is typically 20 to 30% too narrow, by our tests.", "With spin–orbit coupling a gap in r²SCAN+rVV10 is usually too narrow, so it needn't be nearer the real one than the gap without."], "caution": "Some of these results are doubtful; see the notes after them.", "values": {"host_band_gap_eV": 3.03, "stable_charges": [0, -1], "transition_levels": [{"charges": "0/-1", "above_valence_band_eV": 2.68, "below_conduction_band_eV": 0.35}]}, "structure": {"cell": {"a": 8.786, "c": 12.303}, "sites": [["Na", "2c", 0, 0, 0.251], ["Na", "6g", 0.0241, 0.3498, 0.0891], ["Na", "6g", 0.0538, 0.682, 0.4078], ["Mg", "2d", "1/3", "2/3", 0.7422], ["Te", "1a", 0, 0, 0], ["Te", "2d", "1/3", "2/3", 0.9715], ["Te", "6g", 0.0465, 0.6938, 0.6629]], "relaxed_in": "r²SCAN+rVV10", "starting_structure": "a calculated one from the Alexandria database"}, "ground_state": {"method": "r²SCAN+rVV10", "program": "our DFT code", "energy_above_hull_meV_per_atom": 7, "magnetic_order": "none"}, "notes_on_the_results": {"notes": ["VASP then ran HSE06 on four of the defect's structures and on the perfect cell, with the atoms held. Those are the states that were stable in r²SCAN or might become so, with any other spin that lay lowest in PBEsol but that neither of the two could hold, and the hybrid hasn't tested any other charge. The valence-band top is the perfect cell's highest level, moved by r²SCAN's step from its k-point to the true top, and the gap of 3.0 eV is HSE06's by our DFT code. These values leave out spin–orbit coupling, which narrows the ground state's gap by 0.23 eV.", "As the Fermi level rises through the gap, the defect's charge goes from 0 to −1. (0/−1) lies 2.68 eV above the valence-band top and 0.35 eV below the conduction-band bottom. No positive state was found to be stable in the gap (though the crossing (+1/0) lies only 0.10 eV inside the valence band).", "Counting from the valence-band top, the study from r²SCAN+rVV10's energies, in the same gap, has (+1/0) at 0.36 eV; (0/−1) at 2.57 eV.", "At a charge of 0, with three unpaired electrons and 95% of the atoms' spin on one Co, it has 4 Te at 2.71 Å, where Mg had 4 Te at 2.82 Å. At a charge of −1, with two unpaired electrons and 100% of the atoms' spin on one Co, it has 4 Te at 2.75 to 2.79 Å, where Mg had 4 Te at 2.82 Å.", "HSE06 often makes so wide a gap too narrow, by a few tenths of an eV or, in the widest, by over 2 eV, so levels may lie further from one edge or both than is given, and one just inside the true gap may be missed.", "The remaining notes are on the crystal's structure and ground state.", "The ground state's band edges weren't searched for again with spin–orbit coupling, so its gap with that may be too wide."]}, "run_times": {"this_property": ["Our DFT code, r²SCAN single point (25 atoms, 18 k-points): 22 s on 4 vCPUs (Intel Xeon).", "Our DFT code, r²SCAN single point (25 atoms, 48 k-points): 14 s on 16 vCPUs (Intel Xeon).", "Our DFT code, r²SCAN single point with band energies, 3 runs (25 atoms): from 15 s (24 k-points, bands at 4 k-points) to 28 s (18 k-points, bands at 37 k-points) on 16 vCPUs (Intel Xeon), summing to 67 s.", "Our DFT code, HSE06 single point with band energies (25 atoms, 18 k-points, bands at 2 k-points): 3.5 min on 32 vCPUs (Intel Xeon).", "Our DFT code, r²SCAN DFPT Γ-point phonons, permittivity and Born charges with their ground state (25 atoms, 18 k-points, further k-points of its own for the field's response): 3.1 min on 16 vCPUs (Intel Xeon).", "pydefect, finite-size charge corrections, 29 runs: 2 to 4 s each on 4 vCPUs, summing to 72 s.", "Its runs, timed or not, include those on the perfect crystal, and the semilocal search for the defect's structures."]}}